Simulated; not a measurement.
{"material": "amorphous Hf₉₀Al₁₀ oxide", "family": "amorphous high-κ oxides", "design": {"base": "Hf", "second": "Al", "second_percent": 10, "third": null, "third_percent": 0, "fourth": null, "fourth_percent": 0, "nitrogen": 0}, "nominal_atomic_percent": {"Al": 3.39, "Hf": 30.51, "O": 66.1}, "method": "One cell of this glass, which learned potentials quenched from the melt and DFT then relaxed. One cell's values scatter about the glass's. Springs kept the hot anions from pairing. So fast a quench leaves more disorder than a real glass has, and the composition may really crystallise or unmix. VASP then calculated the cells in r²SCAN+rVV10 at one k-point, without spin. A cell counts as relaxed if no force is over 0.15 eV/Å. A learned potential proposes how the ions follow a strain or a field, and directions in which it slides are pinned. That can leave one cell's modulus a fifth too high. The moduli are Voigt's averages, an upper bound. Neighbours are counted within 1.32 times the cation's usual distance to its three nearest anions, and their means are over the cations. The mean bond length averages each kind of bond's median. The formation energy is from the elements' crystals and molecules, whose runs had their own cutoff and k-meshes, with no correction. The electrons' responses are plain r²SCAN's. The spectrum is of independent electrons on a finer mesh, with the empty bands raised by HSE06's shift. Tauc's line is fitted where α is 30,000 to 200,000 per cm, and no gap is given where it ends well below the cells' lowest transitions. The index is at 633 nm, from ε∞ in a finite field, with that spectrum's dispersion.", "check_against_measurements": {"summary": "Against measurements on dense films and bulk glasses of oxides and oxynitrides, this method's mean error, and its root-mean-square error in a change, were: density 1% low and 5% (45 cases); Young's modulus 18% low and 21% (29 cases); index 1% high and 3% (34 cases); dielectric constant κ 3% low and 37% (76 cases); Tauc gap 13% low and 23% (31 cases, and 1 with no value). Over amorphous materials of all sorts, they were 1% high and 2% for 50 bond lengths, and 1% high and 13% for 53 coordination numbers. No formation energy or thermal conductivity was compared.", "properties": {"density": {"bar": "met", "least_change_taken_as_resolved": "12%"}, "Young's modulus": {"bar": "missed, with an error in a change of 21% (23% among films), against a bar of 11% and 64% for predicting no change", "least_change_taken_as_resolved": "26%"}, "refractive index": {"bar": "missed, with an error in a change of 4.1% among films, against a bar of 3.5% and 19% for predicting no change", "least_change_taken_as_resolved": "7%"}, "dielectric constant κ": {"bar": "missed, with an error in a change of 37% (45% among films), against a bar of 15% and 90% for predicting no change", "least_change_taken_as_resolved": "57%"}, "Tauc gap": {"bar": "missed, with an error in a change of 23%, against a bar of 9% and 39% for predicting no change", "least_change_taken_as_resolved": "26%"}, "mean bond length": {"bar": "missed, with an error in a change of 2.7% among films, against a bar of 2% and 22% for predicting no change", "least_change_taken_as_resolved": "4%"}, "mean coordination number": {"bar": "missed, with an error in a change of 13% (15% among films), against a bar of 10% and 69% for predicting no change", "least_change_taken_as_resolved": "17%"}}}, "atoms_in_the_cell": {"Al": 4, "Hf": 30, "O": 66}, "density_g_per_cm3": 9.548, "youngs_modulus_gpa": 190.192, "mean_coordination": 6.647, "mean_bond_length_angstrom": 2.101, "formation_energy_ev_per_atom": -3.706, "static_dielectric_constant": 20.453, "refractive_index": 2.118, "tauc_gap_ev": 5.28, "bulk_modulus_gpa": 153.037, "shear_modulus_gpa": 73.554, "electronic_dielectric_constant": 4.361, "hse06_gap_between_levels_at_gamma_ev": 5.368, "failures": [], "structure_from_the_learned_potential": {"cubic_cell_side_angstrom": 10.453, "positions_angstrom": {"Al": [[9.622, 0.068, 0.4], [6.579, 6.727, 3.445], [8.99, 7.965, 1.979], [1.276, 0.287, 8.489]], "Hf": [[6.785, 1.857, 0.121], [1.899, 3.145, 8.229], [5.124, 3.837, 8.427], [3.569, 2.259, 5.506], [1.503, 8.14, 10.341], [10.317, 5.625, 10.052], [7.267, 6.393, 7.515], [5.185, 0.256, 2.738], [3.458, 5.331, 0.64], [2.472, 5.179, 5.63], [8.338, 10.002, 8.035], [6.863, 5.27, 0.586], [3.138, 2.011, 0.788], [8.963, 3.143, 8.501], [3.76, 7.752, 8.083], [6.543, 8.613, 0.205], [2.095, 9.129, 5.513], [9.162, 8.603, 4.982], [0.67, 5.941, 2.943], [4.734, 0.305, 8.114], [10.282, 3.077, 1.291], [1.3, 0.189, 2.736], [7.137, 1.615, 6.07], [3.695, 7.781, 2.973], [8.413, 0.812, 3.456], [0.389, 1.422, 5.718], [10.333, 6.359, 6.952], [5.391, 3.8, 3.187], [8.716, 4.191, 4.651], [5.648, 8.818, 5.478]], "O": [[9.657, 7.192, 3.507], [9.826, 1.036, 1.972], [2.761, 7.259, 1.261], [5.275, 1.985, 6.623], [2.34, 9.276, 8.921], [1.912, 8.691, 3.501], [10.048, 10.219, 9.113], [2.832, 6.599, 9.401], [8.618, 5.873, 5.957], [10.412, 7.086, 1.13], [7.017, 5.063, 3.808], [7.273, 7.833, 4.747], [7.117, 0.824, 1.951], [0.022, 10.215, 4.355], [7.785, 1.552, 8.057], [5.306, 8.783, 1.832], [3.849, 9.427, 6.709], [8.602, 3.187, 6.444], [5.17, 5.794, 1.978], [9.885, 4.303, 2.895], [0.277, 7.272, 8.932], [3.811, 3.674, 1.806], [2.993, 1.397, 7.509], [4.655, 1.933, 3.761], [0.737, 9.683, 0.986], [2.223, 0.803, 4.734], [1.7, 3.068, 5.827], [2.545, 6.087, 3.676], [1.865, 1.429, 9.752], [6.573, 3.464, 1.503], [5.129, 5.265, 9.869], [3.151, 0.219, 2.008], [8.949, 1.913, 10.418], [5.001, 1.265, 0.974], [5.043, 7.098, 4.279], [7.121, 3.667, 9.477], [1.508, 2.215, 2.006], [1.01, 10.204, 6.812], [0.486, 5.326, 5.052], [0.2, 1.986, 7.732], [6.57, 0.101, 4.498], [1.189, 4.997, 7.56], [9.709, 2.254, 4.302], [8.76, 0.2, 6.039], [4.917, 8.996, 9.29], [8.56, 9.061, 0.604], [6.368, 10.111, 7.037], [5.184, 1.949, 9.187], [8.556, 9.31, 3.119], [4.203, 9.449, 4.191], [7.016, 10.324, 9.656], [2.758, 7.116, 6.36], [7.083, 6.956, 9.586], [9.032, 5.311, 8.39], [3.152, 3.676, 9.776], [4.005, 4.137, 4.711], [1.282, 4.915, 1.117], [8.542, 8.149, 7.18], [6.309, 4.741, 7.16], [0.415, 7.933, 5.817], [3.543, 4.062, 7.19], [8.862, 4.815, 0.637], [7.237, 2.639, 4.265], [7.413, 7.042, 1.82], [5.561, 7.421, 7.104], [0.259, 3.629, 9.675]]}}, "structure_relaxed_by_dft": {"cubic_cell_side_angstrom": 10.427, "positions_angstrom": {"Al": [[9.609, 0.073, 0.397], [6.517, 6.706, 3.407], [8.969, 7.944, 1.961], [1.288, 0.304, 8.454]], "Hf": [[6.772, 1.838, 0.108], [1.893, 3.142, 8.224], [5.108, 3.828, 8.412], [3.553, 2.239, 5.494], [1.496, 8.13, 10.306], [10.316, 5.611, 9.998], [7.257, 6.38, 7.485], [5.175, 0.242, 2.736], [3.449, 5.315, 0.663], [2.471, 5.154, 5.603], [8.32, 9.979, 8.017], [6.856, 5.245, 0.583], [3.149, 2.002, 0.792], [8.939, 3.149, 8.471], [3.748, 7.715, 8.068], [6.528, 8.574, 0.209], [2.086, 9.113, 5.502], [9.128, 8.578, 4.955], [0.677, 5.939, 2.922], [4.717, 0.287, 8.117], [10.264, 3.076, 1.28], [1.291, 0.203, 2.739], [7.114, 1.62, 6.062], [3.677, 7.768, 2.973], [8.39, 0.814, 3.442], [0.365, 1.433, 5.716], [10.323, 6.357, 6.929], [5.402, 3.778, 3.203], [8.713, 4.204, 4.631], [5.633, 8.797, 5.47]], "O": [[9.625, 7.165, 3.484], [9.804, 1.048, 1.961], [2.742, 7.246, 1.266], [5.245, 1.968, 6.621], [2.351, 9.261, 8.894], [1.888, 8.668, 3.494], [10.037, 10.196, 9.09], [2.794, 6.574, 9.389], [8.608, 5.874, 5.925], [10.385, 7.065, 1.105], [7.012, 5.062, 3.788], [7.236, 7.813, 4.704], [7.102, 0.815, 1.934], [0.001, 10.204, 4.343], [7.742, 1.561, 8.049], [5.302, 8.739, 1.853], [3.841, 9.395, 6.706], [8.614, 3.176, 6.422], [5.174, 5.791, 2.004], [9.849, 4.307, 2.869], [0.272, 7.274, 8.881], [3.829, 3.657, 1.805], [2.958, 1.386, 7.502], [4.648, 1.911, 3.762], [0.735, 9.659, 0.997], [2.203, 0.798, 4.725], [1.694, 3.068, 5.818], [2.55, 6.061, 3.662], [1.86, 1.422, 9.747], [6.55, 3.443, 1.493], [5.11, 5.27, 9.853], [3.149, 0.21, 2.015], [8.931, 1.906, 10.378], [4.995, 1.22, 0.959], [5.005, 7.076, 4.296], [7.092, 3.662, 9.449], [1.519, 2.217, 2.01], [0.992, 10.177, 6.792], [0.491, 5.304, 5.019], [0.199, 1.972, 7.728], [6.565, 0.099, 4.493], [1.169, 4.973, 7.556], [9.684, 2.261, 4.279], [8.735, 0.214, 6.033], [4.905, 8.955, 9.29], [8.541, 9.04, 0.586], [6.352, 10.086, 7.027], [5.147, 1.945, 9.175], [8.537, 9.288, 3.091], [4.175, 9.431, 4.199], [6.991, 10.29, 9.623], [2.721, 7.09, 6.366], [7.074, 6.931, 9.549], [9.012, 5.306, 8.356], [3.148, 3.673, 9.762], [4.0, 4.112, 4.698], [1.287, 4.897, 1.115], [8.513, 8.135, 7.141], [6.304, 4.719, 7.139], [0.409, 7.919, 5.773], [3.533, 4.062, 7.174], [8.855, 4.784, 0.599], [7.215, 2.646, 4.257], [7.398, 7.017, 1.796], [5.543, 7.399, 7.096], [0.271, 3.61, 9.647]]}}, "run_times": ["melt and quench on the learned potential PET-MAD-S 1.6, 4 runs (98 to 103 atoms): 4,398 to 9,677 s each on 4 vCPUs (AMD EPYC, Intel Xeon).", "r²SCAN+rVV10 relaxation in VASP, 6 runs (98 to 103 atoms): 314 to 694 s each on 16 vCPUs (AMD EPYC, Intel Xeon).", "r²SCAN response to a field in VASP, 4 runs (98 to 100 atoms): 791 to 1,799 s each on 16 vCPUs (AMD EPYC, Intel Xeon).", "r²SCAN+rVV10 force constants in VASP, 4 runs (98 to 100 atoms): 533 to 1,133 s each on 16 vCPUs (AMD EPYC, Intel Xeon).", "r²SCAN+rVV10 elastic constants in VASP, 6 runs (98 to 103 atoms): 902 to 1,837 s each on 16 vCPUs (AMD EPYC).", "HSE06 levels in VASP, 4 runs (98 to 100 atoms): 159 to 302 s each on 16 vCPUs (AMD EPYC, Intel Xeon).", "r²SCAN optical spectrum in VASP, 4 runs (98 to 100 atoms): 512 to 559 s each on 16 vCPUs (AMD EPYC, Intel Xeon).", "melt and quench on the learned potential PET-MAD-S 1.6 (with VASP's single points, to correct its pressure), 2 runs (98 to 100 atoms): 6,130 to 6,383 s each on 4 vCPUs (AMD EPYC)."]}